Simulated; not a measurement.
{"material": "amorphous Sb₃₄Te₆₆", "nominal_atomic_percent": {"Sb": 34.0, "Te": 66.0}, "how_its_cells_were_made": "A learned potential (a NEP) cooled 6 melts of about 100 atoms (starting temperature 1200 K) at 0.7 to 6.3 K/ps, under 0.3 GPa, and another, PET-MAD, annealed them. VASP, in r²SCAN+rVV10 without spin, then relaxed each glass's atoms and volume at 0 K. The melts were cooled under a load, which was chosen to bring six trial glasses near their measured densities. So fast a quench leaves more disorder than a real glass has, and the composition may really crystallise or unmix.", "cell": "Number 1 of 6. One cell's values scatter about the glass's.", "atoms_in_the_cell": {"Sb": 34, "Te": 66}, "structure": {"method": "A learned potential's quench, last relaxed in r²SCAN+rVV10 by our DFT code.", "cubic_cell_side_angstrom": 15.293, "positions_angstrom": {"Sb": [[9.21, 4.22, 4.5], [15.18, 5.4, 10.85], [12.14, 0.18, 6.45], [11.45, 7.77, 3.6], [8.09, 8.93, 6.84], [0.02, 13.15, 8.59], [12.5, 2.7, 13.28], [2.97, 5.66, 5.47], [5.15, 13.07, 13.34], [2.47, 10.89, 1.77], [7.97, 0.89, 5.3], [5.39, 2.44, 7.54], [10.57, 1.65, 9.99], [3.87, 7.56, 12.76], [14.35, 6.39, 6.86], [1.42, 11.77, 13.15], [3.96, 12.32, 6.2], [5.31, 4.12, 14.97], [5.27, 0.26, 1.61], [11.33, 11.27, 8.11], [11.04, 11.58, 2.11], [13.94, 13.75, 0.51], [11.58, 7.9, 14.52], [8.31, 5.02, 8.58], [4.78, 7.78, 1.74], [0.61, 1.97, 7.56], [8.87, 11.4, 13.63], [1.12, 5.26, 15.03], [0.23, 0.43, 3.73], [3.97, 10.08, 9.51], [0.36, 7.6, 2.74], [8.14, 8.7, 10.77], [7.89, 0.72, 12.8], [9.32, 1.54, 0.67]], "Te": [[6.44, 6.65, 14.76], [8.27, 12.47, 3.0], [1.05, 2.06, 14.3], [5.15, 7.95, 7.65], [3.23, 12.8, 11.21], [13.57, 4.29, 8.75], [14.63, 13.56, 12.46], [14.03, 10.83, 1.09], [10.15, 4.15, 15.01], [1.98, 8.66, 10.89], [11.05, 4.38, 10.94], [4.18, 3.68, 9.78], [13.97, 8.86, 4.63], [5.18, 10.48, 1.14], [9.7, 9.47, 0.72], [5.06, 0.67, 13.47], [13.57, 12.18, 6.59], [6.51, 10.0, 12.91], [2.93, 4.8, 12.89], [10.49, 2.47, 7.06], [4.57, 15.23, 8.59], [13.39, 7.67, 10.88], [14.98, 2.21, 11.74], [11.55, 5.57, 5.36], [9.92, 7.35, 8.6], [7.08, 5.39, 6.08], [12.69, 6.43, 1.43], [10.27, 10.53, 5.63], [2.35, 1.09, 9.83], [5.89, 6.06, 9.9], [13.81, 2.23, 5.06], [6.95, 2.63, 1.91], [13.55, 9.81, 13.86], [9.84, 15.02, 3.43], [13.9, 1.84, 0.56], [5.57, 14.9, 4.42], [11.27, 2.3, 2.59], [13.98, 5.6, 13.5], [7.11, 8.02, 3.47], [1.34, 14.84, 6.2], [13.69, 8.76, 8.37], [13.93, 11.64, 10.61], [2.4, 13.37, 15.28], [2.67, 2.07, 1.84], [3.62, 4.68, 1.87], [11.12, 13.56, 0.07], [10.49, 9.88, 11.8], [2.68, 8.69, 3.97], [0.59, 5.07, 4.02], [8.66, 6.02, 2.34], [1.99, 10.7, 7.55], [7.72, 10.8, 8.93], [2.08, 8.07, 14.89], [11.21, 0.2, 12.55], [7.55, 13.38, 11.7], [7.37, 13.6, 0.62], [8.85, 4.82, 12.66], [3.16, 2.77, 5.79], [1.72, 6.55, 7.83], [10.17, 13.99, 8.5], [7.85, 13.9, 6.97], [5.5, 10.08, 5.46], [13.73, 13.6, 3.33], [7.79, 1.82, 10.21], [13.66, 0.38, 8.89], [2.57, 12.86, 3.77]]}}, "density": {"method": "The volume that VASP's r²SCAN+rVV10 gave after the learned potential's quench.", "known_error": "It was about 4% under the measured density in 32 chalcogenide glasses and films.", "g_per_cm3": 5.83}, "thermal_conductivity": {"method": "Calculated by the harmonic theory of Allen and Feldman, in r²SCAN+rVV10 without spin, by our plane-wave PAW DFT code. That relaxed the cell's atoms again at its volume, to 0.003 eV/Å, and found its force constants by perturbation theory, at 300 eV and Γ. They were interpolated to 4×4×4 wavevectors, with the long-ranged forces of the Born charges. A mode's diffusivity sums its couplings to the others by the heat flux, and we gave that sum's delta function a Gaussian's standard deviation of 0.25 meV, which is four spacings of the lower half of the modes. The modes have Bose–Einstein statistics, and the structure is frozen at every temperature. Anharmonicity, the long free paths of sound waves, any electrons' heat and a film's interfaces are left out.", "known_error": "It usually reads low, and it failed its check on changes. For about 35 chalcogenide glasses and films at room temperature, it gave a median of about 0.75 of the measured value, and 0.6 to 1.15 for eight in ten. Most bulk selenides read about 0.7, as did Ge₂Sb₂Te₅, the best-measured film, while one laboratory's films and two Te-rich glasses mostly read high. It followed the changes among bulk Ge–Ga–Se glasses, but among like tellurides it did worse than assuming none. Other temperatures are unchecked, and many such glasses soften or crystallise below 600 K.", "at_300_k_w_per_m_k": 0.156, "along_x_y_and_z_at_300_k_w_per_m_k": [0.157, 0.153, 0.159], "by_temperature_w_per_m_k": {"100 K": 0.147, "150 K": 0.153, "200 K": 0.155, "250 K": 0.156, "300 K": 0.156, "400 K": 0.157, "500 K": 0.157, "600 K": 0.158}}, "dielectric_response": {"method": "Perturbation theory in r²SCAN+rVV10 by our DFT code, on one shifted k-point, with the ions' part from the harmonic modes at Γ. One soft mode can dominate that part in a cell.", "known_error": "These weren't checked against measurements, and defect levels in a quenched cell's gap can inflate them. In 99 chalcogenide cells the electronic constant was a median 6% above that of a method in VASP, and the static one 9%. In this cell, the program warned that the k-points may be too few for this response.", "electronic_dielectric_constant": 18.9, "static_dielectric_constant": 47.2, "mean_born_charges_e": {"Sb": 3.42, "Te": -1.76}}, "notes_on_the_results": {"remarks": ["4 of the 6 melts showed Bragg peaks at first, and ended amorphous only when cooled again, faster."]}, "run_times": ["r²SCAN+rVV10 relaxation, perturbation theory with a field and Allen–Feldman sums in our DFT code (100 atoms): 3,162 s on 16 vCPUs (AMD EPYC)."]}